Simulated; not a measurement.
{"material": "amorphous Sc₀.₆B₀.₄O₁.₅ on 4H-SiC", "family": "amorphous insulators on GaN and silicon carbide", "design": {"channel": "4H-SiC", "host": "Sc", "guest": "B", "share": 0.4, "nitrogen": 0}, "what": "one periodic stack of amorphous Sc₀.₆B₀.₄O₁.₅ and 4H-SiC(0001), with two interfaces", "formula": "Sc25B17C120H24O75Si120", "method": "Quenched from the melt with the learned potential PET-MAD, and partly relaxed in r²SCAN with the channel's inner planes held. The barriers use this stack's line-up, HSE06 edges for the channel, and dielectric-dependent PBE0 edges for the vibrating glass. The channel is two mirrored halves, whose backs are capped with hydrogen and face each other across a gap.", "check_against_measurements": {"summary": "Barriers for holes were compared with 18 photoemission values from three groups, mostly of simple oxides on GaN. A change of insulator within one group's values was 0.63 eV off, against 1.03 eV for predicting no change, but among the metal oxides alone it was hardly better than predicting no change. Barriers for electrons failed the same check (1.6 eV off, no better than no change), and oxynitrides, the interface's own dipole and the other properties are unchecked.", "properties": {"barrier for holes": {"bar": "missed, with an error in a change of 0.63 eV, where 0.5 was allowed and predicting no change gives 1.03", "least_change_taken_as_resolved": "0.65 eV"}}, "failed": {"barrier for electrons": "an error in a change of 1.63 eV, against a bar of 0.50 and 1.60 for predicting no change"}}, "known_limit": "Against 12 measured cases on GaN and SiC, ten of this method's conduction edges were within about 0.8 eV, as often high as low. MgO's was about 3 eV too low, and that of an oxide of Al and Ti 1.5 eV too high. So a change in the barrier for electrons between insulators was no better than predicting none.", "caveats": ["By our own rule, a cell is partly crystallised if its cations' strongest Bragg peak is over half a perfect crystal's. Glassy ones have 0.15 to 0.4 of it, and some lie between.", "The hybrid's gaps of these glasses can miss those of real films by about 2 eV either way. Silica's is 9.9 eV against a measured 8.9 (Afanas'ev and Stesmans, 2000), and MgO's barriers on GaN are 2.3 eV for holes and 0.1 for electrons, against a measured 1.2 and 2.8 (Supardan and colleagues, 2019)."], "quench_ps": 14.1, "partly_crystallised": false, "strongest_bragg_peak_of_the_cations": 0.201, "barriers_ev": {"electrons": 1.408, "holes": 2.457}, "r2scan_gap_at_one_k_point_ev": 3.126, "largest_force_left_ev_angstrom": 0.101, "structure_from_learned_potential": {"lattice_angstrom": [[9.228, 5.328, 0.0], [-9.228, 5.328, 0.0], [0.0, 0.0, 44.64]], "sites_fractional": [["Si", 0.0028, 0.504, 0.6127], ["Si", 0.1639, 0.8376, 0.6145], ["Si", 0.9982, 0.0033, 0.613], ["Si", 0.1672, 0.3362, 0.6128], ["Si", 0.3256, 0.665, 0.6152], ["Si", 0.3277, 0.1685, 0.6131], ["Si", 0.4995, 0.4992, 0.6131], ["Si", 0.6676, 0.8346, 0.6161], ["Si", 0.4976, 0.0055, 0.6173], ["Si", 0.6632, 0.3372, 0.6124], ["Si", 0.8348, 0.6659, 0.6134], ["Si", 0.8358, 0.1714, 0.6145], ["C", 0.1656, 0.6713, 0.5995], ["C", 0.3323, 0.0023, 0.6004], ["C", 0.1639, 0.1685, 0.5985], ["C", 0.335, 0.504, 0.6], ["C", 0.4976, 0.8349, 0.6032], ["C", 0.4965, 0.3328, 0.5987], ["C", 0.6671, 0.6678, 0.6005], ["C", 0.8303, 0.002, 0.6003], ["C", 0.6659, 0.1691, 0.6015], ["C", 0.8339, 0.4997, 0.5993], ["C", 0.9979, 0.8352, 0.5995], ["C", 0.0003, 0.3367, 0.5994], ["Si", 0.1667, 0.6678, 0.5574], ["Si", 0.3333, 0.0002, 0.558], ["Si", 0.1661, 0.1667, 0.557], ["Si", 0.3339, 0.5011, 0.5576], ["Si", 0.4994, 0.8337, 0.559], ["Si", 0.4991, 0.3329, 0.5569], ["Si", 0.6668, 0.6673, 0.5579], ["Si", 0.8325, 0.0001, 0.5578], ["Si", 0.6662, 0.1665, 0.5582], ["Si", 0.8337, 0.4999, 0.5571], ["Si", 0.9998, 0.8337, 0.5574], ["Si", 0.9997, 0.3336, 0.5573], ["C", 0.1667, 0.5, 0.5435], ["C", 0.3333, 0.8333, 0.5435], ["C", 0.1667, 1.0, 0.5435], ["C", 0.3333, 0.3333, 0.5435], ["C", 0.5, 0.6667, 0.5435], ["C", 0.5, 0.1667, 0.5435], ["C", 0.6667, 0.5, 0.5435], ["C", 0.8333, 0.8333, 0.5435], ["C", 0.6667, 1.0, 0.5435], ["C", 0.8333, 0.3333, 0.5435], ["C", 0.0, 0.6667, 0.5435], ["C", 0.0, 0.1667, 0.5435], ["Si", 0.1667, 0.5, 0.5011], ["Si", 0.3333, 0.8333, 0.5011], ["Si", 0.1667, 1.0, 0.5011], ["Si", 0.3333, 0.3333, 0.5011], ["Si", 0.5, 0.6667, 0.5011], ["Si", 0.5, 0.1667, 0.5011], ["Si", 0.6667, 0.5, 0.5011], ["Si", 0.8333, 0.8333, 0.5011], ["Si", 0.6667, 1.0, 0.5011], ["Si", 0.8333, 0.3333, 0.5011], ["Si", 0.0, 0.6667, 0.5011], ["Si", 0.0, 0.1667, 0.5011], ["C", 0.1667, 0.6667, 0.487], ["C", 0.3333, 0.0, 0.487], ["C", 0.1667, 0.1667, 0.487], ["C", 0.3333, 0.5, 0.487], ["C", 0.5, 0.8333, 0.487], ["C", 0.5, 0.3333, 0.487], ["C", 0.6667, 0.6667, 0.487], ["C", 0.8333, 0.0, 0.487], ["C", 0.6667, 0.1667, 0.487], ["C", 0.8333, 0.5, 0.487], ["C", 0.0, 0.8333, 0.487], ["C", 0.0, 0.3333, 0.487], ["Si", 0.1667, 0.6667, 0.4447], ["Si", 0.3333, 0.0, 0.4447], ["Si", 0.1667, 0.1667, 0.4447], ["Si", 0.3333, 0.5, 0.4447], ["Si", 0.5, 0.8333, 0.4447], ["Si", 0.5, 0.3333, 0.4447], ["Si", 0.6667, 0.6667, 0.4447], ["Si", 0.8333, 0.0, 0.4447], ["Si", 0.6667, 0.1667, 0.4447], ["Si", 0.8333, 0.5, 0.4447], ["Si", 0.0, 0.8333, 0.4447], ["Si", 0.0, 0.3333, 0.4447], ["C", 1.0, 0.5, 0.4307], ["C", 0.1667, 0.8333, 0.4307], ["C", 0.0, 0.0, 0.4307], ["C", 0.1667, 0.3333, 0.4307], ["C", 0.3333, 0.6667, 0.4307], ["C", 0.3333, 0.1667, 0.4307], ["C", 0.5, 0.5, 0.4307], ["C", 0.6667, 0.8333, 0.4307], ["C", 0.5, 1.0, 0.4307], ["C", 0.6667, 0.3333, 0.4307], ["C", 0.8333, 0.6667, 0.4307], ["C", 0.8333, 0.1667, 0.4307], ["Si", 1.0, 0.5, 0.3883], ["Si", 0.1667, 0.8333, 0.3883], ["Si", 0.0, 0.0, 0.3883], ["Si", 0.1667, 0.3333, 0.3883], ["Si", 0.3333, 0.6667, 0.3883], ["Si", 0.3333, 0.1667, 0.3883], ["Si", 0.5, 0.5, 0.3883], ["Si", 0.6667, 0.8333, 0.3883], ["Si", 0.5, 1.0, 0.3883], ["Si", 0.6667, 0.3333, 0.3883], ["Si", 0.8333, 0.6667, 0.3883], ["Si", 0.8333, 0.1667, 0.3883], ["C", 0.1667, 0.6667, 0.3741], ["C", 0.3333, 0.0, 0.3741], ["C", 0.1667, 0.1667, 0.3741], ["C", 0.3333, 0.5, 0.3741], ["C", 0.5, 0.8333, 0.3741], ["C", 0.5, 0.3333, 0.3741], ["C", 0.6667, 0.6667, 0.3741], ["C", 0.8333, 0.0, 0.3741], ["C", 0.6667, 0.1667, 0.3741], ["C", 0.8333, 0.5, 0.3741], ["C", 0.0, 0.8333, 0.3741], ["C", 0.0, 0.3333, 0.3741], ["H", 0.1667, 0.6667, 0.3502], ["H", 0.3333, 0.0, 0.3502], ["H", 0.1667, 0.1667, 0.3502], ["H", 0.3333, 0.5, 0.3502], ["H", 0.5, 0.8333, 0.3502], ["H", 0.5, 0.3333, 0.3502], ["H", 0.6667, 0.6667, 0.3502], ["H", 0.8333, 0.0, 0.3502], ["H", 0.6667, 0.1667, 0.3502], ["H", 0.8333, 0.5, 0.3502], ["H", 0.0, 0.8333, 0.3502], ["H", 0.0, 0.3333, 0.3502], ["Si", 0.9939, 0.4981, 0.0016], ["Si", 0.1624, 0.832, 0.9995], ["Si", 0.9981, 0.0017, 0.9984], ["Si", 0.1675, 0.334, 0.9992], ["Si", 0.3315, 0.667, 0.9998], ["Si", 0.3325, 0.1641, 0.0011], ["Si", 0.4999, 0.5011, 0.0002], ["Si", 0.6665, 0.8365, 0.9986], ["Si", 0.4995, 0.0019, 0.9994], ["Si", 0.6696, 0.3358, 0.0035], ["Si", 0.8322, 0.6608, 0.9997], ["Si", 0.8331, 0.1669, 0.9988], ["C", 0.1641, 0.6648, 0.014], ["C", 0.3318, 0.9977, 0.0141], ["C", 0.1659, 0.1661, 0.0137], ["C", 0.3336, 0.5014, 0.0137], ["C", 0.4992, 0.8341, 0.0132], ["C", 0.4995, 0.3337, 0.0144], ["C", 0.6672, 0.6687, 0.0127], ["C", 0.8321, 0.0003, 0.0137], ["C", 0.6663, 0.1661, 0.0143], ["C", 0.8328, 0.5001, 0.0169], ["C", 0.9963, 0.8332, 0.013], ["C", 0.9997, 0.3331, 0.0134], ["Si", 0.1663, 0.6664, 0.0563], ["Si", 0.333, 0.9993, 0.0563], ["Si", 0.166, 0.1662, 0.0561], ["Si", 0.3333, 0.5003, 0.0562], ["Si", 0.5001, 0.8336, 0.056], ["Si", 0.4996, 0.3336, 0.0568], ["Si", 0.6671, 0.6676, 0.0558], ["Si", 0.8331, 0.9999, 0.0559], ["Si", 0.6668, 0.166, 0.0565], ["Si", 0.8336, 0.5004, 0.0578], ["Si", 0.9991, 0.8336, 0.0558], ["Si", 0.9998, 0.3329, 0.0561], ["C", 0.1667, 0.5, 0.0704], ["C", 0.3333, 0.8333, 0.0704], ["C", 0.1667, 1.0, 0.0704], ["C", 0.3333, 0.3333, 0.0704], ["C", 0.5, 0.6667, 0.0704], ["C", 0.5, 0.1667, 0.0704], ["C", 0.6667, 0.5, 0.0704], ["C", 0.8333, 0.8333, 0.0704], ["C", 0.6667, 1.0, 0.0704], ["C", 0.8333, 0.3333, 0.0704], ["C", 0.0, 0.6667, 0.0704], ["C", 0.0, 0.1667, 0.0704], ["Si", 0.1667, 0.5, 0.1128], ["Si", 0.3333, 0.8333, 0.1128], ["Si", 0.1667, 1.0, 0.1128], ["Si", 0.3333, 0.3333, 0.1128], ["Si", 0.5, 0.6667, 0.1128], ["Si", 0.5, 0.1667, 0.1128], ["Si", 0.6667, 0.5, 0.1128], ["Si", 0.8333, 0.8333, 0.1128], ["Si", 0.6667, 1.0, 0.1128], ["Si", 0.8333, 0.3333, 0.1128], ["Si", 0.0, 0.6667, 0.1128], ["Si", 0.0, 0.1667, 0.1128], ["C", 0.1667, 0.6667, 0.1269], ["C", 0.3333, 0.0, 0.1269], ["C", 0.1667, 0.1667, 0.1269], ["C", 0.3333, 0.5, 0.1269], ["C", 0.5, 0.8333, 0.1269], ["C", 0.5, 0.3333, 0.1269], ["C", 0.6667, 0.6667, 0.1269], ["C", 0.8333, 0.0, 0.1269], ["C", 0.6667, 0.1667, 0.1269], ["C", 0.8333, 0.5, 0.1269], ["C", 0.0, 0.8333, 0.1269], ["C", 0.0, 0.3333, 0.1269], ["Si", 0.1667, 0.6667, 0.1692], ["Si", 0.3333, 0.0, 0.1692], ["Si", 0.1667, 0.1667, 0.1692], ["Si", 0.3333, 0.5, 0.1692], ["Si", 0.5, 0.8333, 0.1692], ["Si", 0.5, 0.3333, 0.1692], ["Si", 0.6667, 0.6667, 0.1692], ["Si", 0.8333, 0.0, 0.1692], ["Si", 0.6667, 0.1667, 0.1692], ["Si", 0.8333, 0.5, 0.1692], ["Si", 0.0, 0.8333, 0.1692], ["Si", 0.0, 0.3333, 0.1692], ["C", 1.0, 0.5, 0.1832], ["C", 0.1667, 0.8333, 0.1832], ["C", 0.0, 0.0, 0.1832], ["C", 0.1667, 0.3333, 0.1832], ["C", 0.3333, 0.6667, 0.1832], ["C", 0.3333, 0.1667, 0.1832], ["C", 0.5, 0.5, 0.1832], ["C", 0.6667, 0.8333, 0.1832], ["C", 0.5, 1.0, 0.1832], ["C", 0.6667, 0.3333, 0.1832], ["C", 0.8333, 0.6667, 0.1832], ["C", 0.8333, 0.1667, 0.1832], ["Si", 1.0, 0.5, 0.2256], ["Si", 0.1667, 0.8333, 0.2256], ["Si", 0.0, 0.0, 0.2256], ["Si", 0.1667, 0.3333, 0.2256], ["Si", 0.3333, 0.6667, 0.2256], ["Si", 0.3333, 0.1667, 0.2256], ["Si", 0.5, 0.5, 0.2256], ["Si", 0.6667, 0.8333, 0.2256], ["Si", 0.5, 1.0, 0.2256], ["Si", 0.6667, 0.3333, 0.2256], ["Si", 0.8333, 0.6667, 0.2256], ["Si", 0.8333, 0.1667, 0.2256], ["C", 0.1667, 0.6667, 0.2397], ["C", 0.3333, 0.0, 0.2397], ["C", 0.1667, 0.1667, 0.2397], ["C", 0.3333, 0.5, 0.2397], ["C", 0.5, 0.8333, 0.2397], ["C", 0.5, 0.3333, 0.2397], ["C", 0.6667, 0.6667, 0.2397], ["C", 0.8333, 0.0, 0.2397], ["C", 0.6667, 0.1667, 0.2397], ["C", 0.8333, 0.5, 0.2397], ["C", 0.0, 0.8333, 0.2397], ["C", 0.0, 0.3333, 0.2397], ["H", 0.1667, 0.6667, 0.2637], ["H", 0.3333, 0.0, 0.2637], ["H", 0.1667, 0.1667, 0.2637], ["H", 0.3333, 0.5, 0.2637], ["H", 0.5, 0.8333, 0.2637], ["H", 0.5, 0.3333, 0.2637], ["H", 0.6667, 0.6667, 0.2637], ["H", 0.8333, 0.0, 0.2637], ["H", 0.6667, 0.1667, 0.2637], ["H", 0.8333, 0.5, 0.2637], ["H", 0.0, 0.8333, 0.2637], ["H", 0.0, 0.3333, 0.2637], ["O", 0.8468, 0.18, 0.6508], ["Sc", 0.5947, 0.8362, 0.8593], ["O", 0.79, 0.9756, 0.8409], ["O", 0.0197, 0.5133, 0.6505], ["O", 0.8042, 0.461, 0.9229], ["O", 0.2677, 0.7901, 0.8554], ["O", 0.6727, 0.9596, 0.695], ["B", 0.7998, 0.3533, 0.8556], ["O", 0.6332, 0.4648, 0.693], ["Sc", 0.3197, 0.0205, 0.677], ["O", 0.4486, 0.3438, 0.7739], ["O", 0.8234, 0.6175, 0.9642], ["B", 0.5753, 0.0495, 0.8872], ["O", 0.2589, 0.2988, 0.7162], ["O", 0.9654, 0.4986, 0.9647], ["O", 0.3122, 0.8247, 0.915], ["O", 0.8033, 0.2835, 0.694], ["B", 0.5343, 0.4843, 0.9352], ["O", 0.1363, 0.005, 0.7001], ["Sc", 0.1209, 0.3942, 0.7961], ["Sc", 0.4827, 0.8332, 0.9338], ["O", 0.4899, 0.7752, 0.8206], ["O", 0.1689, 0.3395, 0.6486], ["B", 0.8255, 0.4896, 0.9541], ["O", 0.5043, 0.7076, 0.8991], ["Sc", 0.0692, 0.6368, 0.7799], ["Sc", 0.1558, 0.6715, 0.9397], ["O", 0.0741, 0.217, 0.7652], ["Sc", 0.9206, 0.0515, 0.7921], ["O", 0.1513, 0.8203, 0.9637], ["O", 0.866, 0.6217, 0.7728], ["B", 0.0719, 0.0755, 0.8996], ["O", 0.0612, 0.0436, 0.8349], ["O", 0.3286, 0.6748, 0.9627], ["O", 0.6802, 0.8297, 0.6521], ["O", 0.0014, 0.0073, 0.6495], ["O", 0.5987, 0.5888, 0.7454], ["O", 0.4609, 0.3497, 0.9222], ["O", 0.5443, 0.0706, 0.7972], ["O", 0.344, 0.1643, 0.9643], ["Sc", 0.062, 0.6432, 0.8534], ["Sc", 0.1116, 0.372, 0.7257], ["B", 0.1567, 0.5565, 0.6664], ["O", 0.8321, 0.1615, 0.9624], ["O", 0.4905, 0.0241, 0.6536], ["O", 0.0447, 0.5645, 0.901], ["Sc", 0.1221, 0.0725, 0.7425], ["O", 0.1799, 0.053, 0.9088], ["B", 0.5935, 0.4379, 0.6639], ["O", 0.8301, 0.2506, 0.8679], ["O", 0.3491, 0.5554, 0.794], ["O", 0.2977, 0.755, 0.792], ["O", 0.6586, 0.3661, 0.6492], ["O", 0.4988, 0.5016, 0.9636], ["B", 0.8518, 0.6715, 0.8002], ["Sc", 0.2495, 0.9282, 0.8852], ["O", 0.6347, 0.5975, 0.9188], ["O", 0.4583, 0.181, 0.7053], ["Sc", 0.2475, 0.2435, 0.9355], ["B", 0.6233, 0.067, 0.7727], ["O", 0.1572, 0.8466, 0.6512], ["B", 0.2575, 0.844, 0.7293], ["O", 0.5012, 0.1105, 0.8991], ["Sc", 0.4699, 0.3529, 0.725], ["O", 0.2836, 0.0389, 0.8418], ["O", 0.6906, 0.3527, 0.9664], ["O", 0.141, 0.5237, 0.6954], ["O", 0.0775, 0.4751, 0.7597], ["B", 0.7153, 0.875, 0.682], ["O", 0.5105, 0.4841, 0.6499], ["Sc", 0.8987, 0.8306, 0.8533], ["O", 0.7342, 0.6821, 0.8087], ["Sc", 0.9722, 0.8313, 0.6763], ["O", 0.2697, 0.0956, 0.7717], ["O", 0.927, 0.9816, 0.8937], ["O", 0.932, 0.9192, 0.7602], ["Sc", 0.1507, 0.1872, 0.6752], ["O", 0.7982, 0.8279, 0.6973], ["O", 0.9681, 0.7229, 0.8199], ["B", 0.6092, 0.6686, 0.8968], ["O", 0.7355, 0.3298, 0.829], ["O", 0.0709, 0.5291, 0.818], ["O", 0.0367, 0.8006, 0.8761], ["O", 0.2859, 0.6387, 0.6513], ["O", 0.3492, 0.8852, 0.7083], ["Sc", 0.5221, 0.197, 0.9396], ["O", 0.9226, 0.6673, 0.7074], ["Sc", 0.8331, 0.0121, 0.938], ["Sc", 0.3784, 0.9258, 0.8226], ["O", 0.6935, 0.7166, 0.8716], ["O", 0.5931, 0.0816, 0.7451], ["O", 0.6475, 0.9943, 0.9038], ["O", 0.8423, 0.4819, 0.8709], ["O", 0.3135, 0.1717, 0.6496], ["Sc", 0.5423, 0.5551, 0.7863], ["O", 0.5057, 0.0148, 0.9624], ["O", 0.9929, 0.014, 0.9617], ["O", 0.6642, 0.8501, 0.9612], ["O", 0.2855, 0.2333, 0.8149], ["O", 0.1073, 0.2207, 0.898], ["Sc", 0.7258, 0.1409, 0.8242], ["O", 0.7463, 0.0623, 0.7819], ["O", 0.9825, 0.211, 0.696], ["O", 0.1603, 0.807, 0.7488], ["O", 0.9665, 0.2304, 0.8199], ["O", 0.1784, 0.3358, 0.9631], ["B", 0.3369, 0.222, 0.7867], ["Sc", 0.5972, 0.0891, 0.7024], ["B", 0.2091, 0.1015, 0.8308], ["O", 0.5563, 0.0144, 0.8565], ["B", 0.878, 0.223, 0.6803], ["O", 0.8475, 0.6531, 0.6497], ["Sc", 0.9555, 0.1585, 0.8617], ["B", 0.899, 0.5008, 0.9002], ["Sc", 0.8106, 0.7248, 0.7366], ["Sc", 0.8462, 0.4958, 0.6822], ["B", 0.3754, 0.6928, 0.802]]}, "structure_after_r2scan": {"lattice_angstrom": [[9.228, 5.328, 0.0], [-9.228, 5.328, 0.0], [0.0, 0.0, 44.64]], "sites_fractional": [["Si", 0.0041, 0.5018, 0.6125], ["Si", 0.1652, 0.8353, 0.6142], ["Si", 0.9987, 0.0011, 0.6129], ["Si", 0.1681, 0.3343, 0.6127], ["Si", 0.3269, 0.6633, 0.615], ["Si", 0.3293, 0.1667, 0.6128], ["Si", 0.5007, 0.4979, 0.6132], ["Si", 0.6688, 0.8327, 0.616], ["Si", 0.4995, 0.0037, 0.6169], ["Si", 0.664, 0.3355, 0.6122], ["Si", 0.8353, 0.664, 0.6131], ["Si", 0.8367, 0.1691, 0.6142], ["C", 0.1666, 0.6695, 0.5994], ["C", 0.3336, 0.0007, 0.6003], ["C", 0.1648, 0.1667, 0.5986], ["C", 0.3359, 0.5023, 0.6001], ["C", 0.4989, 0.8332, 0.6033], ["C", 0.4974, 0.3316, 0.5987], ["C", 0.6676, 0.6663, 0.6005], ["C", 0.8311, 0.0002, 0.6002], ["C", 0.6673, 0.168, 0.6014], ["C", 0.8348, 0.498, 0.5993], ["C", 0.9987, 0.8335, 0.5995], ["C", 0.0011, 0.3347, 0.5993], ["Si", 0.1668, 0.6675, 0.5574], ["Si", 0.3334, 0.9998, 0.5579], ["Si", 0.1662, 0.1665, 0.557], ["Si", 0.3342, 0.5007, 0.5576], ["Si", 0.4996, 0.8332, 0.5589], ["Si", 0.4991, 0.3326, 0.5569], ["Si", 0.6669, 0.667, 0.5579], ["Si", 0.8326, 0.9998, 0.5578], ["Si", 0.6665, 0.1665, 0.5581], ["Si", 0.8339, 0.4995, 0.5571], ["Si", 0.9998, 0.8334, 0.5574], ["Si", 0.9999, 0.3332, 0.5573], ["C", 0.1667, 0.5, 0.5435], ["C", 0.3333, 0.8333, 0.5435], ["C", 0.1667, 1.0, 0.5435], ["C", 0.3333, 0.3333, 0.5435], ["C", 0.5, 0.6667, 0.5435], ["C", 0.5, 0.1667, 0.5435], ["C", 0.6667, 0.5, 0.5435], ["C", 0.8333, 0.8333, 0.5435], ["C", 0.6667, 1.0, 0.5435], ["C", 0.8333, 0.3333, 0.5435], ["C", 0.0, 0.6667, 0.5435], ["C", 0.0, 0.1667, 0.5435], ["Si", 0.1667, 0.5, 0.5011], ["Si", 0.3333, 0.8333, 0.5011], ["Si", 0.1667, 1.0, 0.5011], ["Si", 0.3333, 0.3333, 0.5011], ["Si", 0.5, 0.6667, 0.5011], ["Si", 0.5, 0.1667, 0.5011], ["Si", 0.6667, 0.5, 0.5011], ["Si", 0.8333, 0.8333, 0.5011], ["Si", 0.6667, 1.0, 0.5011], ["Si", 0.8333, 0.3333, 0.5011], ["Si", 0.0, 0.6667, 0.5011], ["Si", 0.0, 0.1667, 0.5011], ["C", 0.1667, 0.6667, 0.487], ["C", 0.3333, 0.0, 0.487], ["C", 0.1667, 0.1667, 0.487], ["C", 0.3333, 0.5, 0.487], ["C", 0.5, 0.8333, 0.487], ["C", 0.5, 0.3333, 0.487], ["C", 0.6667, 0.6667, 0.487], ["C", 0.8333, 0.0, 0.487], ["C", 0.6667, 0.1667, 0.487], ["C", 0.8333, 0.5, 0.487], ["C", 0.0, 0.8333, 0.487], ["C", 0.0, 0.3333, 0.487], ["Si", 0.1667, 0.6667, 0.4447], ["Si", 0.3333, 0.0, 0.4447], ["Si", 0.1667, 0.1667, 0.4447], ["Si", 0.3333, 0.5, 0.4447], ["Si", 0.5, 0.8333, 0.4447], ["Si", 0.5, 0.3333, 0.4447], ["Si", 0.6667, 0.6667, 0.4447], ["Si", 0.8333, 0.0, 0.4447], ["Si", 0.6667, 0.1667, 0.4447], ["Si", 0.8333, 0.5, 0.4447], ["Si", 0.0, 0.8333, 0.4447], ["Si", 0.0, 0.3333, 0.4447], ["C", 1.0, 0.5, 0.4307], ["C", 0.1667, 0.8333, 0.4307], ["C", 0.0, 0.0, 0.4307], ["C", 0.1667, 0.3333, 0.4307], ["C", 0.3333, 0.6667, 0.4307], ["C", 0.3333, 0.1667, 0.4307], ["C", 0.5, 0.5, 0.4307], ["C", 0.6667, 0.8333, 0.4307], ["C", 0.5, 1.0, 0.4307], ["C", 0.6667, 0.3333, 0.4307], ["C", 0.8333, 0.6667, 0.4307], ["C", 0.8333, 0.1667, 0.4307], ["Si", 1.0, 0.5, 0.3883], ["Si", 0.1667, 0.8333, 0.3883], ["Si", 0.0, 0.0, 0.3883], ["Si", 0.1667, 0.3333, 0.3883], ["Si", 0.3333, 0.6667, 0.3883], ["Si", 0.3333, 0.1667, 0.3883], ["Si", 0.5, 0.5, 0.3883], ["Si", 0.6667, 0.8333, 0.3883], ["Si", 0.5, 1.0, 0.3883], ["Si", 0.6667, 0.3333, 0.3883], ["Si", 0.8333, 0.6667, 0.3883], ["Si", 0.8333, 0.1667, 0.3883], ["C", 0.1667, 0.6667, 0.3741], ["C", 0.3333, 0.0, 0.3741], ["C", 0.1667, 0.1667, 0.3741], ["C", 0.3333, 0.5, 0.3741], ["C", 0.5, 0.8333, 0.3741], ["C", 0.5, 0.3333, 0.3741], ["C", 0.6667, 0.6667, 0.3741], ["C", 0.8333, 0.0, 0.3741], ["C", 0.6667, 0.1667, 0.3741], ["C", 0.8333, 0.5, 0.3741], ["C", 0.0, 0.8333, 0.3741], ["C", 0.0, 0.3333, 0.3741], ["H", 0.1667, 0.6667, 0.3502], ["H", 0.3333, 0.0, 0.3502], ["H", 0.1667, 0.1667, 0.3502], ["H", 0.3333, 0.5, 0.3502], ["H", 0.5, 0.8333, 0.3502], ["H", 0.5, 0.3333, 0.3502], ["H", 0.6667, 0.6667, 0.3502], ["H", 0.8333, 0.0, 0.3502], ["H", 0.6667, 0.1667, 0.3502], ["H", 0.8333, 0.5, 0.3502], ["H", 0.0, 0.8333, 0.3502], ["H", 0.0, 0.3333, 0.3502], ["Si", 0.9943, 0.4972, 0.0017], ["Si", 0.1636, 0.8309, 0.9993], ["Si", 0.0005, 0.0024, 0.9987], ["Si", 0.1686, 0.3349, 0.9997], ["Si", 0.333, 0.6663, 0.0], ["Si", 0.3329, 0.1616, 0.002], ["Si", 0.4996, 0.4998, 0.9998], ["Si", 0.6688, 0.8366, 0.9983], ["Si", 0.5, 0.001, 0.9995], ["Si", 0.6693, 0.335, 0.0028], ["Si", 0.8323, 0.6598, 0.9993], ["Si", 0.8336, 0.1678, 0.9996], ["C", 0.165, 0.6641, 0.0139], ["C", 0.3323, 0.9956, 0.0145], ["C", 0.1672, 0.1664, 0.014], ["C", 0.3347, 0.5013, 0.0139], ["C", 0.501, 0.834, 0.013], ["C", 0.4998, 0.333, 0.0142], ["C", 0.6677, 0.6678, 0.0124], ["C", 0.8338, 0.0007, 0.0135], ["C", 0.6664, 0.1661, 0.0142], ["C", 0.8326, 0.4992, 0.0166], ["C", 0.9971, 0.8327, 0.0126], ["C", 0.0005, 0.3332, 0.0137], ["Si", 0.1663, 0.6661, 0.0563], ["Si", 0.333, 0.9985, 0.0565], ["Si", 0.1663, 0.1662, 0.0563], ["Si", 0.3335, 0.5003, 0.0562], ["Si", 0.5003, 0.8336, 0.0559], ["Si", 0.4999, 0.3335, 0.0566], ["Si", 0.6672, 0.6674, 0.0556], ["Si", 0.8334, 0.9998, 0.0559], ["Si", 0.6666, 0.1661, 0.0565], ["Si", 0.8333, 0.5, 0.0576], ["Si", 0.9991, 0.8333, 0.0556], ["Si", 0.0001, 0.3331, 0.0562], ["C", 0.1667, 0.5, 0.0704], ["C", 0.3333, 0.8333, 0.0704], ["C", 0.1667, 1.0, 0.0704], ["C", 0.3333, 0.3333, 0.0704], ["C", 0.5, 0.6667, 0.0704], ["C", 0.5, 0.1667, 0.0704], ["C", 0.6667, 0.5, 0.0704], ["C", 0.8333, 0.8333, 0.0704], ["C", 0.6667, 1.0, 0.0704], ["C", 0.8333, 0.3333, 0.0704], ["C", 0.0, 0.6667, 0.0704], ["C", 0.0, 0.1667, 0.0704], ["Si", 0.1667, 0.5, 0.1128], ["Si", 0.3333, 0.8333, 0.1128], ["Si", 0.1667, 1.0, 0.1128], ["Si", 0.3333, 0.3333, 0.1128], ["Si", 0.5, 0.6667, 0.1128], ["Si", 0.5, 0.1667, 0.1128], ["Si", 0.6667, 0.5, 0.1128], ["Si", 0.8333, 0.8333, 0.1128], ["Si", 0.6667, 1.0, 0.1128], ["Si", 0.8333, 0.3333, 0.1128], ["Si", 0.0, 0.6667, 0.1128], ["Si", 0.0, 0.1667, 0.1128], ["C", 0.1667, 0.6667, 0.1269], ["C", 0.3333, 0.0, 0.1269], ["C", 0.1667, 0.1667, 0.1269], ["C", 0.3333, 0.5, 0.1269], ["C", 0.5, 0.8333, 0.1269], ["C", 0.5, 0.3333, 0.1269], ["C", 0.6667, 0.6667, 0.1269], ["C", 0.8333, 0.0, 0.1269], ["C", 0.6667, 0.1667, 0.1269], ["C", 0.8333, 0.5, 0.1269], ["C", 0.0, 0.8333, 0.1269], ["C", 0.0, 0.3333, 0.1269], ["Si", 0.1667, 0.6667, 0.1692], ["Si", 0.3333, 0.0, 0.1692], ["Si", 0.1667, 0.1667, 0.1692], ["Si", 0.3333, 0.5, 0.1692], ["Si", 0.5, 0.8333, 0.1692], ["Si", 0.5, 0.3333, 0.1692], ["Si", 0.6667, 0.6667, 0.1692], ["Si", 0.8333, 0.0, 0.1692], ["Si", 0.6667, 0.1667, 0.1692], ["Si", 0.8333, 0.5, 0.1692], ["Si", 0.0, 0.8333, 0.1692], ["Si", 0.0, 0.3333, 0.1692], ["C", 1.0, 0.5, 0.1832], ["C", 0.1667, 0.8333, 0.1832], ["C", 0.0, 0.0, 0.1832], ["C", 0.1667, 0.3333, 0.1832], ["C", 0.3333, 0.6667, 0.1832], ["C", 0.3333, 0.1667, 0.1832], ["C", 0.5, 0.5, 0.1832], ["C", 0.6667, 0.8333, 0.1832], ["C", 0.5, 1.0, 0.1832], ["C", 0.6667, 0.3333, 0.1832], ["C", 0.8333, 0.6667, 0.1832], ["C", 0.8333, 0.1667, 0.1832], ["Si", 1.0, 0.5, 0.2256], ["Si", 0.1667, 0.8333, 0.2256], ["Si", 0.0, 0.0, 0.2256], ["Si", 0.1667, 0.3333, 0.2256], ["Si", 0.3333, 0.6667, 0.2256], ["Si", 0.3333, 0.1667, 0.2256], ["Si", 0.5, 0.5, 0.2256], ["Si", 0.6667, 0.8333, 0.2256], ["Si", 0.5, 1.0, 0.2256], ["Si", 0.6667, 0.3333, 0.2256], ["Si", 0.8333, 0.6667, 0.2256], ["Si", 0.8333, 0.1667, 0.2256], ["C", 0.1667, 0.6667, 0.2397], ["C", 0.3333, 0.0, 0.2397], ["C", 0.1667, 0.1667, 0.2397], ["C", 0.3333, 0.5, 0.2397], ["C", 0.5, 0.8333, 0.2397], ["C", 0.5, 0.3333, 0.2397], ["C", 0.6667, 0.6667, 0.2397], ["C", 0.8333, 0.0, 0.2397], ["C", 0.6667, 0.1667, 0.2397], ["C", 0.8333, 0.5, 0.2397], ["C", 0.0, 0.8333, 0.2397], ["C", 0.0, 0.3333, 0.2397], ["H", 0.1667, 0.6667, 0.2637], ["H", 0.3333, 0.0, 0.2637], ["H", 0.1667, 0.1667, 0.2637], ["H", 0.3333, 0.5, 0.2637], ["H", 0.5, 0.8333, 0.2637], ["H", 0.5, 0.3333, 0.2637], ["H", 0.6667, 0.6667, 0.2637], ["H", 0.8333, 0.0, 0.2637], ["H", 0.6667, 0.1667, 0.2637], ["H", 0.8333, 0.5, 0.2637], ["H", 0.0, 0.8333, 0.2637], ["H", 0.0, 0.3333, 0.2637], ["O", 0.85, 0.1744, 0.6505], ["Sc", 0.5955, 0.8243, 0.8602], ["O", 0.7852, 0.9617, 0.8397], ["O", 0.0218, 0.5091, 0.6505], ["O", 0.8131, 0.4631, 0.9221], ["O", 0.2832, 0.7775, 0.8553], ["O", 0.6777, 0.9557, 0.6951], ["B", 0.8116, 0.341, 0.8546], ["O", 0.6354, 0.4621, 0.6931], ["Sc", 0.3236, 0.0149, 0.6762], ["O", 0.4534, 0.3307, 0.7744], ["O", 0.8243, 0.6166, 0.9637], ["B", 0.5839, 0.0457, 0.8869], ["O", 0.2642, 0.2916, 0.7158], ["O", 0.9662, 0.4972, 0.9647], ["O", 0.3164, 0.8171, 0.9149], ["O", 0.8088, 0.2805, 0.6932], ["B", 0.5162, 0.4659, 0.9349], ["O", 0.1408, 0.9986, 0.6994], ["Sc", 0.1342, 0.3738, 0.7963], ["Sc", 0.4887, 0.8305, 0.9346], ["O", 0.4984, 0.7598, 0.8208], ["O", 0.1704, 0.3362, 0.6486], ["B", 0.8275, 0.4898, 0.9536], ["O", 0.5121, 0.7034, 0.9001], ["Sc", 0.0799, 0.6187, 0.7806], ["Sc", 0.1588, 0.6656, 0.9401], ["O", 0.0809, 0.2002, 0.7646], ["Sc", 0.9265, 0.0347, 0.791], ["O", 0.1546, 0.8172, 0.9634], ["O", 0.8776, 0.608, 0.7714], ["B", 0.0543, 0.0387, 0.9003], ["O", 0.0562, 0.0114, 0.8318], ["O", 0.3319, 0.6733, 0.9629], ["O", 0.6836, 0.8266, 0.6521], ["O", 0.0035, 0.0034, 0.6495], ["O", 0.6081, 0.5775, 0.7473], ["O", 0.4327, 0.3289, 0.9237], ["O", 0.5512, 0.0536, 0.796], ["O", 0.3375, 0.1505, 0.9654], ["Sc", 0.0798, 0.6231, 0.8537], ["Sc", 0.117, 0.3636, 0.7249], ["B", 0.1596, 0.5517, 0.6661], ["O", 0.8327, 0.1669, 0.9631], ["O", 0.4944, 0.0214, 0.6532], ["O", 0.0536, 0.5468, 0.9014], ["Sc", 0.1301, 0.0615, 0.7418], ["O", 0.1799, 0.042, 0.9058], ["B", 0.5946, 0.4355, 0.6639], ["O", 0.8373, 0.2357, 0.867], ["O", 0.361, 0.54, 0.7944], ["O", 0.3069, 0.7383, 0.7919], ["O", 0.6589, 0.3629, 0.6492], ["O", 0.4976, 0.5001, 0.9633], ["B", 0.8687, 0.6549, 0.7993], ["Sc", 0.2551, 0.9159, 0.8841], ["O", 0.6205, 0.567, 0.9167], ["O", 0.4617, 0.1761, 0.7048], ["Sc", 0.2166, 0.2089, 0.9395], ["B", 0.6366, 0.0646, 0.7714], ["O", 0.1597, 0.8429, 0.6509], ["B", 0.2685, 0.8305, 0.7286], ["O", 0.509, 0.105, 0.8992], ["Sc", 0.4748, 0.3451, 0.7252], ["O", 0.2832, 0.0176, 0.8397], ["O", 0.6876, 0.3505, 0.9654], ["O", 0.1459, 0.5168, 0.6952], ["O", 0.0874, 0.4576, 0.7605], ["B", 0.7185, 0.8693, 0.682], ["O", 0.5124, 0.4825, 0.65], ["Sc", 0.899, 0.7957, 0.8525], ["O", 0.7548, 0.6693, 0.8096], ["Sc", 0.9754, 0.8266, 0.6756], ["O", 0.2794, 0.0815, 0.7704], ["O", 0.9262, 0.9402, 0.8879], ["O", 0.9408, 0.9047, 0.7591], ["Sc", 0.1544, 0.1827, 0.6744], ["O", 0.8, 0.8204, 0.6973], ["O", 0.9863, 0.6982, 0.8185], ["B", 0.6074, 0.652, 0.8963], ["O", 0.7512, 0.3208, 0.8276], ["O", 0.0895, 0.5098, 0.8187], ["O", 0.0456, 0.7768, 0.8751], ["O", 0.2878, 0.6364, 0.6512], ["O", 0.3625, 0.8842, 0.7081], ["Sc", 0.5149, 0.1903, 0.9396], ["O", 0.9287, 0.6609, 0.7063], ["Sc", 0.8419, 0.0304, 0.9377], ["Sc", 0.3859, 0.9114, 0.8217], ["O", 0.6879, 0.6957, 0.8704], ["O", 0.6155, 0.0984, 0.7445], ["O", 0.6579, 0.9918, 0.9036], ["O", 0.8535, 0.4682, 0.8704], ["O", 0.3164, 0.1674, 0.6495], ["Sc", 0.5557, 0.5411, 0.7881], ["O", 0.5062, 0.0129, 0.9623], ["O", 0.0037, 0.0232, 0.9617], ["O", 0.6729, 0.8557, 0.961], ["O", 0.2801, 0.211, 0.8138], ["O", 0.0488, 0.1668, 0.907], ["Sc", 0.7328, 0.1276, 0.8232], ["O", 0.7571, 0.0552, 0.7804], ["O", 0.9849, 0.2036, 0.6957], ["O", 0.1693, 0.7828, 0.7477], ["O", 0.9767, 0.2109, 0.82], ["O", 0.1786, 0.3371, 0.9635], ["B", 0.3411, 0.2061, 0.7861], ["Sc", 0.6027, 0.0861, 0.7017], ["B", 0.2045, 0.0754, 0.8286], ["O", 0.562, 0.0069, 0.8564], ["B", 0.8824, 0.2182, 0.6798], ["O", 0.8485, 0.6497, 0.6494], ["Sc", 0.9479, 0.1269, 0.8612], ["B", 0.9083, 0.4904, 0.9001], ["Sc", 0.817, 0.7129, 0.7359], ["Sc", 0.8482, 0.4902, 0.6808], ["B", 0.3846, 0.6764, 0.8022]]}, "definitions": "The barrier for holes is the channel's valence edge less the insulator's, and that for electrons is the insulator's conduction edge less the channel's. By our own rule, the glass's valence edge passes over one filled level for every 20 anions, which in oxides usually puts it 0.2 to 0.7 eV under the highest, and with nitrogen can put it further. Its conduction edge passes over up to as many empty levels that are spread over fewer than ten atoms.", "run_times": ["r²SCAN and HSE06 on the channel's crystal (8 atoms): 8 s on 16 vCPUs (Intel Xeon).", "melt, quench and vibrations of the glass with PET-MAD, 6 runs (115 atoms): 1,455 to 3,035 s each on 4 vCPUs (AMD EPYC, Intel Xeon).", "r²SCAN relaxation of the glass in the DFT code, 6 runs (115 atoms): 181 to 1,124 s each on 16 vCPUs (AMD EPYC, Intel Xeon).", "levels of the glass in the DFT code, once with HSE06 and twice with dielectric-dependent PBE0, 6 runs (115 atoms): 339 to 747 s each on 16 vCPUs (AMD EPYC, Intel Xeon).", "melt and quench of the insulator on the channel with PET-MAD, 10 runs (285 atoms): 635 to 2,278 s each on 16 vCPUs (AMD EPYC, Intel Xeon).", "r²SCAN relaxation of the stack in the DFT code, 10 runs (381 atoms): 304 to 565 s each on 16 vCPUs (AMD EPYC, Intel Xeon)."]}